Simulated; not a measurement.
{"formula": "TaFeRuZn", "space_group": "F-43m", "property": "magnetic moments under pressure", "method": {"name": "r²SCAN, from cells of slightly less and more volume with the shape and atoms relaxed, at 0 K", "program": "dft", "known_error": "In our tests of r²SCAN on three strongly magnetic metals, the net moment's fall with pressure was within 12% of the measured one in two of them, but three times too small in YFe₂, and in 29 crystals whose d ln m/d ln V was 1 or more, another meta-GGA found no magnetic order in half, and typically differed by a factor of two in the rest."}, "notes": ["The values leave out spin–orbit coupling.", "The remaining notes are on the crystal's structure and ground state.", "r²SCAN puts the magnetic metals Cr, Fe and Co too low in energy beside many of their compounds, so one that has been made can seem unstable, most of all where that element is among its competing phases.", "r²SCAN can give a metal moments that are too large, or that the real one lacks, and can choose the wrong order."], "caution": "The crystal's structure or ground state is in some doubt; see the notes after the results.", "structure": {"cell": {"a": 6.076}, "sites": [["Ta", "4a", 0, 0, 0], ["Fe", "4c", 0.25, 0.25, 0.25], ["Ru", "4d", 0.75, 0.75, 0.75], ["Zn", "4b", 0.5, 0.5, 0.5]], "relaxed_in": "r²SCAN", "starting_structure": "a calculated one from the Open Quantum Materials Database"}, "values": {"log_moment_slope_with_log_volume": 2.29, "hydrostatic_bulk_modulus_GPa": 193}, "ground_state": {"method": "r²SCAN", "program": "dft", "energy_above_hull_meV_per_atom": 131, "magnetic_order": "antiferromagnetic"}, "notes_on_the_results": {"notes": ["With 2% less and more volume (steps of 0.02 in ln V), and the shape and atoms relaxed, in the same magnetic order, the pressure changes by +4.04 and −3.69 GPa, which is a bulk modulus of 193 GPa.", "The integral of the spin density's size, which is 0.66 μB per atom, changes by −4.71% when squeezed and by +4.46% when stretched, so d ln m/d ln V is 2.29.", "The remaining notes are on the crystal's structure and ground state.", "In its magnetic order, a distortion strains the crystal by up to 3.0%, which is averaged out in the structure that is given."]}, "run_times": {"this_property": ["r²SCAN relaxation in a fixed cell, 5 runs (16 atoms, 392 k-points, spin-polarised, 1 step): 40 to 79 s each on 16 vCPUs (Intel Xeon), summing to 4.6 min."]}}